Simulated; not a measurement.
{"formula": "ZrFeSi", "space_group": "P4/nmm", "property": "magnetic moments under pressure", "method": {"name": "r²SCAN, from cells of slightly less and more volume with the shape and atoms relaxed, at 0 K", "program": "dft", "known_error": "In our tests of r²SCAN on three strongly magnetic metals, the net moment's fall with pressure was within 12% of the measured one in two of them, but three times too small in YFe₂, and in 29 crystals whose d ln m/d ln V was 1 or more, another meta-GGA found no magnetic order in half, and typically differed by a factor of two in the rest."}, "notes": ["The remaining notes are on the crystal's structure and ground state.", "r²SCAN puts the magnetic metals Cr, Fe and Co too low in energy beside many of their compounds, so one that has been made can seem unstable, most of all where that element is among its competing phases.", "r²SCAN can give a metal moments that are too large, or that the real one lacks, and can choose the wrong order."], "caution": "The crystal's structure or ground state is in some doubt; see the notes after the results.", "values": {"log_moment_slope_with_log_volume": 1.09, "hydrostatic_bulk_modulus_GPa": 147}, "structure": {"origin_choice": 2, "cell": {"a": 3.706, "c": 6.827}, "sites": [["Zr", "2c", 0.25, 0.25, 0.3485], ["Fe", "2a", 0.75, 0.25, 0], ["Si", "2c", 0.25, 0.25, 0.7639]], "relaxed_in": "r²SCAN", "starting_structure": "a calculated one from the Alexandria database"}, "ground_state": {"method": "r²SCAN", "program": "dft", "energy_above_hull_meV_per_atom": 5, "magnetic_order": "ferromagnetic"}, "notes_on_the_results": {"notes": ["With 2% less and more volume (steps of 0.02 in ln V), and the shape and atoms relaxed, in the same magnetic order, the pressure changes by +3.05 and −2.84 GPa, which is a bulk modulus of 147 GPa. Each 1% of volume changes a by 0.33% and c by 0.35%.", "The integral of the spin density's size, which is 1.01 μB per atom, changes by −2.29% when squeezed and by +2.06% when stretched, so d ln m/d ln V is 1.09. The net moment changes by −0.040 and +0.038 μB per formula unit.", "The remaining notes are on the crystal's structure and ground state.", "The crystal lies 5 meV per atom above another structure of this formula, one from the Materials Project in space group Pnma."]}, "run_times": {"this_property": ["r²SCAN relaxation in a fixed cell, 5 runs (6 atoms, 968 k-points, spin-polarised): from 6 s (3 steps) to 19 s (4 steps) on 16 vCPUs, summing to 67 s."]}}